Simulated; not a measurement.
{"formula": "LaFeO3", "space_group": "R-3c", "property": "phonon spectrum", "method": {"name": "harmonic phonons by finite displacements in r²SCAN+U", "program": "Our DFT code for the forces and phonopy 4.13 for the interpolation, with our own scripts for the force constants and sums", "known_error": "In our tests of r²SCAN, 11 of 136 crystals with a measured structure had an imaginary mode, and in 7 crystals whose lowest mode was at 20i to 73i cm⁻¹, VASP's lay within 9 cm⁻¹ of it."}, "notes": ["The force constants are from frozen waves at 4 distinct wavevectors, on a superlattice that is at least 11 Å across.", "The LO–TO splitting is from Born charges and ε∞ found by perturbation theory in our DFT code with PBEsol+U, on the crystal as relaxed in PBEsol+U, with a U of 3.5 eV on Fe, so the longitudinal modes and the highest frequency are less sure than the rest.", "The zone's boundary is listed only where a wave doubles the cell.", "The dispersion's lines are in the reciprocal axes of the conventional cell, and run from Γ up to the wave that doubles the primitive cell. A point with * is interpolated, which is least sure for the lowest branches, and can make a real mode imaginary. At ζ = 0 the longitudinal modes have their shift for that direction. A mode with * that lies below the lowest calculated one may be the interpolation's own error.", "A negative frequency is an imaginary one.", "Wavevectors q are in the reciprocal axes of the conventional cell.", "The remaining notes are on the crystal's structure and ground state.", "A real form can lie above another if it is made at high pressure or temperature. DFT can also misrank two forms, as r²SCAN puts rutile above anatase, and hcp Co above bcc.", "In our tests on oxides, the gap in r²SCAN with a U missed measured ones by 0.5 eV on average, and was about as often too wide as too narrow.", "r²SCAN+U can choose the wrong magnetic order, or give one to a crystal that really has none."], "caution": "Some of these results are doubtful; see the notes after them.", "values": {"has_imaginary_modes": true, "most_imaginary_frequency_cm-1": -22, "most_imaginary_at": "Γ", "highest_frequency_cm-1": 685, "optical_frequencies_at_gamma_cm-1": [-22, -22, 94, 104, 148, 148, 170, 170, 225, 225, 261, 297, 297, 306, 310, 315, 315, 369, 394, 425, 425, 452, 452, 516, 560, 560, 684], "frequencies_at_zone_boundary_cm-1": {"q = (0, 1/2, 1)": [54, 78, 83, 104, 106, 117, 157, 165, 175, 202, 215, 239, 244, 251, 285, 290, 302, 329, 338, 353, 376, 392, 452, 492, 493, 516, 534, 546, 611, 653], "q = (1/2, 0, 1/2)": [73, 73, 90, 90, 102, 102, 134, 134, 162, 162, 247, 247, 251, 251, 273, 273, 313, 313, 331, 331, 380, 380, 484, 484, 498, 498, 511, 511, 670, 670], "q = (0, 0, 3/2)": [93, 93, 93, 93, 100, 100, 183, 183, 183, 183, 244, 244, 274, 274, 274, 274, 328, 328, 378, 378, 378, 378, 434, 434, 503, 503, 503, 503, 660, 660]}, "dispersion_cm-1": {"(ζ, 0, 0)": {"ζ = 0": [-22, -22, 0, 0, 0, 94, 104, 148, 170, 170, 176, 225, 226, 261, 297, 306, 310, 313, 315, 369, 394, 425, 425, 452, 452, 487, 516, 560, 633, 684], "ζ = 3/4*": [83, 83, 87, 95, 111, 118, 159, 169, 175, 177, 201, 258, 262, 264, 267, 303, 305, 326, 336, 353, 361, 400, 463, 470, 479, 496, 511, 540, 642, 668], "ζ = 3/2": [54, 78, 83, 104, 106, 117, 157, 165, 175, 202, 215, 239, 244, 251, 285, 290, 302, 329, 338, 353, 376, 392, 452, 492, 493, 516, 534, 546, 611, 653]}, "(ζ, ζ, 0)": {"ζ = 0": [-22, -22, 0, 0, 0, 94, 104, 148, 170, 170, 176, 225, 226, 261, 297, 306, 310, 313, 315, 369, 394, 425, 425, 452, 452, 487, 516, 560, 633, 684], "ζ = 1/24*": [-22, 15, 17, 20, 33, 96, 103, 148, 165, 169, 178, 226, 228, 262, 297, 304, 309, 313, 314, 368, 389, 424, 431, 453, 454, 488, 515, 559, 634, 684], "ζ = 1/3*": [65, 73, 85, 88, 111, 116, 146, 171, 171, 193, 210, 234, 241, 266, 280, 294, 296, 324, 337, 342, 375, 381, 474, 493, 501, 502, 515, 528, 653, 655], "ζ = 1/2": [54, 78, 83, 104, 106, 117, 157, 165, 175, 202, 215, 239, 244, 251, 285, 290, 302, 329, 338, 353, 376, 392, 452, 492, 493, 516, 534, 546, 611, 653]}, "(0, 0, ζ)": {"ζ = 0": [-22, -22, 0, 0, 0, 104, 148, 148, 170, 170, 175, 225, 225, 297, 297, 306, 310, 315, 315, 369, 393, 394, 425, 425, 452, 452, 560, 560, 609, 684], "ζ = 3/4*": [64, 64, 79, 79, 94, 107, 166, 166, 171, 171, 179, 240, 240, 290, 303, 303, 307, 322, 322, 359, 414, 416, 418, 418, 463, 463, 544, 544, 627, 680], "ζ = 3/2": [93, 93, 93, 93, 100, 100, 183, 183, 183, 183, 244, 244, 274, 274, 274, 274, 328, 328, 378, 378, 378, 378, 434, 434, 503, 503, 503, 503, 660, 660]}}, "density_of_states": {"bin_width_cm-1": 40, "percent_of_modes": [0, 6, 13, 6, 9, 6, 8, 10, 8, 6, 1, 6, 9, 5, 0, 2, 5, 0], "percent_imaginary": "<0.1"}, "mean_frequency_cm-1": null, "zero_point_energy_meV_per_atom": null, "vibrational_entropy_J_per_K_mol_atoms": null, "isochoric_heat_capacity_J_per_K_mol_atoms": null}, "measured": ["Measured on LaFeO3 (Pnma): highest zone-centre phonon 641.9 cm⁻¹ (powder, 80 K, Raman)."], "structure": {"cell": {"a": 5.596, "c": 13.454}, "sites": [["La", "6a", 0, 0, 0.25], ["Fe", "6b", 0, 0, 0], ["O", "18e", 0.4301, 0, 0.25]], "relaxed_in": "r²SCAN+U (U = 2.5 eV on Fe)", "starting_structure": "a measured one from the Crystallography Open Database"}, "ground_state": {"method": "r²SCAN+U", "program": "our DFT code", "energy_above_hull_meV_per_atom": 6, "magnetic_order": "antiferromagnetic"}, "notes_on_the_results": {"notes": ["There are imaginary modes at 1 of the 4 wavevectors that were calculated. The lowest calculated mode is 22i cm⁻¹ at Γ. It has 80% of its kinetic energy on O and 20% on La. O moves furthest. So the crystal would probably distort at 0 K, unless zero-point motion prevents it. Heat can make such a structure stable, which harmonic phonons can't show.", "The optical frequencies at Γ are without the shift of the longitudinal modes, which takes none above the highest.", "The sums over the modes don't count as values, since they need every mode to be real. With every imaginary mode taken as a real one of the same size, the sums over the zone give a mean frequency of 303 cm⁻¹, a zero-point energy of 56.3 meV per atom, and at 298 K an entropy of 22.9 and a heat capacity of 20.4 J/(K·mol of atoms). The lowest gap in the spectrum runs from 560 to 609 cm⁻¹.", "The forces are those of its calculated antiferromagnetic order at 0 K.", "The remaining notes are on the crystal's structure and ground state.", "The crystal lies 6 meV per atom above another structure of this formula, a measured one (COD 1561805) in space group Pnma."]}, "run_times": {"this_property": ["Our DFT code, r²SCAN+U single point, 9 runs (10 atoms, 128 k-points, spin-polarised): 15 to 45 s each on 4 vCPUs (AMD EPYC), summing to 6.0 min.", "Our DFT code, r²SCAN+U single point, 21 runs (20 atoms, 64 k-points, spin-polarised): 20 to 35 s each on 16 vCPUs (AMD EPYC), summing to 9.2 min.", "Our DFT code, PBEsol+U single point, 2 runs (10 atoms, spin-polarised): 9 s (4×4×4 k-mesh) and 14 s (7×7×7 k-mesh) on 4 vCPUs (AMD EPYC).", "Our DFT code, PBEsol+U relaxation (10 atoms, 4×4×4 k-mesh, spin-polarised, 5 steps): 16 s on 4 vCPUs (AMD EPYC).", "Our DFT code, PBEsol+U single point with band energies (10 atoms, 7×7×7 k-mesh, bands at 89 k-points, spin-polarised): 10 s on 16 vCPUs (AMD EPYC).", "Our DFT code, PBEsol+U single point with band energies (10 atoms, 7×7×7 k-mesh, bands at 48 k-points, spin-polarised): 17 s on 4 vCPUs (AMD EPYC).", "Our DFT code, PBEsol+U DFPT permittivity and Born charges with their ground state (10 atoms, 5×5×5 k-mesh, 6×6×6 k-mesh for the field's response in a reduced basis, 10×10×10 k-mesh for the sum of the electric susceptibility, spin-polarised): 99 s on 16 vCPUs (AMD EPYC).", "phonopy, phonon spectrum and thermal properties from given force constants (10 atoms): 4 s on 4 vCPUs (AMD EPYC).", "phonopy, phonon density of states from given force constants (10 atoms): 3 s on 4 vCPUs (AMD EPYC).", "phonopy, phonon dispersion from given force constants (10 atoms): 3 s on 4 vCPUs (AMD EPYC).", "Together these used 3.4 vCPU-hours."]}}